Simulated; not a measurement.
{"formula": "C3H6IN3S2", "space_group": "C2/c", "property": "spin–orbit splittings at the band edges", "method": {"name": "r²SCAN with spin–orbit coupling", "program": "dft", "known_error": "In our tests on 11 semiconductors with no atom heavier than tellurium, r²SCAN's split-off energies were typically 5% under the measured ones (in Carrier and Wei, arXiv:cond-mat/0403409), while its gaps are usually too narrow, and its spin splittings have had only one test against measurement (Sakano et al., arXiv:1205.3005)."}, "notes": ["The bands, and so the gap, were made self-consistent with spin–orbit coupling, with no atom moved.", "The crystal has an inversion, which with time reversal keeps every level twofold, so no band's spins are split.", "Coordinates of k are in the reciprocal axes of the conventional cell.", "The remaining notes are on the crystal's structure and ground state.", "In a crystal of molecules, the gap in r²SCAN+rVV10 was typically 35 to 45% narrower than by G₀W₀ in our tests.", "With spin–orbit coupling a gap in r²SCAN+rVV10 is usually too narrow, so it needn't be nearer the real one than the gap without."], "values": {"r²SCAN_gap_without_the_coupling_eV": 2.72, "r²SCAN_gap_with_the_coupling_eV": 2.56, "valence_top_at": "zone-boundary point k = (0, 1, 0)", "conduction_bottom_at": "near k = (0.38, 0, 0.06)", "valence_spin_splitting_meV": 0, "valence_spin_splitting_coefficient_α_eV_Å": 0, "conduction_spin_splitting_meV": 0, "conduction_spin_splitting_coefficient_α_eV_Å": 0}, "structure": {"cell": {"a": 10.979, "b": 18.893, "c": 8.125, "beta": 109.31}, "sites": [["C", "8f", 0.1733, 0.0936, 0.3504], ["C", "8f", 0.1864, 0.2205, 0.2078], ["C", "8f", 0.2014, 0.4005, 0.835], ["H", "8f", 0.0853, 0.0676, 0.5282], ["H", "8f", 0.0909, 0.4165, 0.9919], ["H", "8f", 0.1026, 0.2096, 0.0931], ["H", "8f", 0.1295, -0.0032, 0.4183], ["H", "8f", 0.1298, 0.4922, 0.8945], ["H", "8f", 0.1964, 0.2775, 0.2298], ["N", "8f", 0.1247, 0.0496, 0.4385], ["N", "8f", 0.1379, 0.4389, 0.916], ["N", "8f", 0.2242, 0.0655, 0.2384], ["S", "8f", 0.1647, 0.1833, 0.3999], ["S", "8f", 0.1691, 0.3098, 0.8278], ["I", "4e", 0, 0.3893, 0.25], ["I", "4e", 0, 0.8708, 0.25]], "relaxed_in": "r²SCAN+rVV10", "starting_structure": "a measured one from the Crystallography Open Database"}, "ground_state": {"method": "r²SCAN+rVV10", "program": "dft", "energy_above_hull_meV_per_atom": 139, "magnetic_order": "none"}, "notes_on_the_results": {"notes": ["Without the coupling, neither edge is a threefold level that lies clear of the other bands, so no split-off energy is given."]}, "run_times": {"this_property": ["r²SCAN single point, 2 runs (60 atoms): 11 s (12 k-points) and 35 s (48 k-points) on 16 vCPUs (Intel Xeon).", "r²SCAN single point with band energies, 2 runs (60 atoms, 12 k-points): 22 s (bands at 45 k-points) and 29 s (bands at 22 k-points) on 16 vCPUs (Intel Xeon).", "r²SCAN+SOC single point with band energies (60 atoms, 12 k-points, with a search for the band edges over many further k-points): 57 s on 16 vCPUs (Intel Xeon).", "Together these used 41 vCPU-minutes."]}}